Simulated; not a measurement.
{"formula": "CdSnAsP", "space_group": "I2_12_12_1", "property": "point defect", "of": {"defect": "P vacancy"}, "method": {"name": "DD-RSH-CAM supercell at one k-point, with the atoms held where r²SCAN+rVV10 left them after a search in PBEsol, and corrected for its size", "program": "VASP 6.6.1, with our DFT code for the band gap and the permittivities, and pydefect 0.10.1 for the correction", "known_error": "Seven anion vacancies' levels were 0.2 eV from measured ones on average."}, "notes": ["Those differ slightly, which adds to the error of any difference between the runs, and can by itself fail a check.", "Charges from +3 to −1 were calculated, in a supercell of 48 atoms whose images lie 11.2 Å apart. There, at one mean-value k-point, away from Γ, VASP relaxed twelve defect structures with PBEsol, and then, with r²SCAN+rVV10, the best at each charge that the defect held. A relaxation stops, often at its first step in the second functional, once it is predicted to gain under 4 meV more in the first or 8 meV in the second, and that gain is counted. One that runs out of steps may have up to 50 meV left. The size correction (after Kumagai and Oba) uses a static permittivity of 13.5 to 14.3 by axis, from our DFT code's perturbation theory with r²SCAN. That functional gives this crystal a direct gap of only 0.42 eV, so the permittivity is a rough one, from a coarse k-mesh that avoids the points of high symmetry."], "caution": "Some of these results are doubtful; see the notes after them.", "values": {"host_band_gap_eV": 0.78, "stable_charges": null, "transition_levels": [{"charges": "+1/0", "above_valence_band_eV": null, "below_conduction_band_eV": null}, {"charges": "0/-1", "above_valence_band_eV": null, "below_conduction_band_eV": null}]}, "structure": {"cell": {"a": 5.967, "b": 6.04, "c": 11.78}, "sites": [["Cd", "4c", 0, 0.25, 0.1157], ["Sn", "4c", 0, 0.25, 0.6237], ["As", "4a", 0.2479, 0, 0.25], ["P", "4b", 0.25, 0.5122, 0]], "relaxed_in": "r²SCAN+rVV10", "starting_structure": "a calculated one, made by putting other elements into a structure from the Materials Project or the Crystallography Open Database and relaxing it with the learned potential PET-OMat"}, "ground_state": {"method": "r²SCAN+rVV10", "program": "our DFT code", "energy_above_hull_meV_per_atom": 4, "magnetic_order": "none"}, "notes_on_the_results": {"notes": ["VASP then ran DD-RSH-CAM on three of the defect's structures and on the perfect cell, with the atoms held. Those are the states that were stable in r²SCAN or might become so, and the hybrid hasn't tested any other charge. The valence-band top is the perfect cell's highest level, moved by r²SCAN's step from its k-point to the true top, and the gap of 0.8 eV is DD-RSH-CAM's by our DFT code. These values leave out spin–orbit coupling, which narrows the ground state's gap by 0.04 eV. DD-RSH-CAM's share of exact exchange falls from 100% at short range to 8% at long range, which is the inverse of the crystal's electronic permittivity, and is half way between at 0.4 Å.", "A carrier is widely spread in the hybrid. In so small a cell its exchange with itself and the size correction then make its level too deep, so that isn't settled. In our tests such acceptors came out 0.15 to 0.35 eV deeper than measured.", "As the Fermi level rises through the gap, the defect's charge seems to go from +1 to 0, then −1. (+1/0) isn't settled, and came out 0.40 eV above the valence-band top and 0.38 eV below the conduction-band bottom. (0/−1) isn't settled, and came out 0.60 eV above the valence-band top and 0.18 eV below the conduction-band bottom.", "Counting from the valence-band top, the study from r²SCAN+rVV10's energies, in HSE06's gap of 0.7 eV, has (0/−1) at 0.36 eV. That puts (0/−1) 0.39 eV below HSE06's conduction-band bottom.", "At a charge of +1, its 2 nearest Sn (at first 2.53 Å away) move about 0.4 Å inwards, and its 2 nearest Cd (at first 2.57 Å away) move about 0.45 Å outwards. At a charge of 0, with one unpaired electron and 61% of the atoms' spin on two Sn and two As, its 2 nearest Sn (at first 2.53 Å away) move about 0.45 Å inwards, and its 2 nearest Cd (at first 2.57 Å away) move about 0.35 Å outwards. At a charge of −1, its 2 nearest Sn (at first 2.53 Å away) move about 0.45 Å inwards, and its 2 nearest Cd (at first 2.57 Å away) move about 0.05 Å outwards.", "At a charge of +1 a carrier has a wide orbital, which in so small a cell gains up to 0.14 eV too much by exchange with itself, so it may be bound that much less.", "Another form of this crystal is 2 meV per atom lower, so this one may be unstable to a distortion that this supercell can't hold.", "The remaining notes are on the crystal's structure and ground state.", "In r²SCAN+rVV10, a gap as narrow as this crystal's is often half the real one, or less."]}, "run_times": {"this_property": ["Our DFT code, r²SCAN DFPT permittivity and Born charges with their ground state (8 atoms, 200 k-points, further k-points of its own for the field's response): 2.2 min on 16 vCPUs (AMD EPYC).", "Our DFT code, RPA@r²SCAN dielectric matrix at one q-point with its ground state (8 atoms, 4 k-points, 885 empty bands, 150 eV screening cutoff): 20 s on 16 vCPUs (AMD EPYC).", "Our DFT code, DD-RSH-CAM single point (8 atoms, 75 k-points): 98 s on 16 vCPUs (AMD EPYC).", "Our DFT code, r²SCAN single point, 2 runs (8 atoms): 11 s (48 k-points) and 15 s (200 k-points) on 4 vCPUs (AMD EPYC).", "Our DFT code, r²SCAN single point with band energies (8 atoms, 135 k-points, bands at 115 k-points): 12 s on 16 vCPUs (AMD EPYC).", "Our DFT code, r²SCAN single point with band energies, 2 runs (8 atoms, bands at 4 k-points): 9 s (5×5×5 k-mesh) and 16 s (135 k-points) on 4 vCPUs (AMD EPYC).", "Our DFT code, HSE06 single point (8 atoms, 75 k-points): 52 s on 16 vCPUs (AMD EPYC).", "Our DFT code, r²SCAN DFPT permittivity and Born charges with their ground state (8 atoms, 48 k-points): 4.8 min on 4 vCPUs (AMD EPYC).", "Our DFT code, r²SCAN DFPT Γ-point phonons with their ground state (8 atoms, 48 k-points): 12 min on 16 vCPUs (AMD EPYC).", "pydefect, finite-size charge corrections, 13 runs: 2 to 3 s each on 4 vCPUs (AMD EPYC), summing to 27 s.", "Its runs, timed or not, include those on the perfect crystal, and the semilocal search for the defect's structures."]}}